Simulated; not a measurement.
{"formula": "Zr4InC2Se", "space_group": "P-6m2", "property": "plasma frequency and Fermi velocity", "method": {"name": "r²SCAN", "program": "The DFT code and BoltzTraP2 26.3.1", "known_error": "In our tests on 28 metals, its plasma frequencies missed the measured ones by 13% in the median and were mostly too high, most of all in the magnets Fe and FeSn, at 1.7 and 2.6 times the measured."}, "notes": ["BoltzTraP2 interpolated the bands from 840 irreducible k-points. The sums over the Fermi surface are at 300 K, without spin–orbit coupling. The plasma frequency is Drude's, unscreened. All electrons are taken to have one mean free path λ, which isn't calculated. Correlations that make electrons heavier are left out."], "values": {"plasma_frequency_eV": 3.01, "rms_fermi_velocity_1e5_m_per_s": 5.63, "resistivity_times_mean_free_path_1e-16_ohm_m2": 30.9, "lowest_plasma_frequency_eV": 1.93, "highest_plasma_frequency_eV": 3.42, "resistivity_times_mean_free_path_along_best_axis_1e-16_ohm_m2": 24.0, "resistivity_times_mean_free_path_along_worst_axis_1e-16_ohm_m2": 73.0}, "structure": {"cell": {"a": 3.421, "c": 13.788}, "sites": [["Zr", "2g", 0, 0, 0.358], ["Zr", "2h", "1/3", "2/3", 0.1807], ["In", "1a", 0, 0, 0], ["C", "2i", "2/3", "1/3", 0.2688], ["Se", "1d", "1/3", "2/3", 0.5]], "relaxed_in": "r²SCAN", "starting_structure": "a calculated one from the Open Quantum Materials Database"}, "ground_state": {"method": "r²SCAN", "program": "dft", "energy_above_hull_meV_per_atom": 3, "magnetic_order": "none"}, "notes_on_the_results": {"notes": ["The plasma frequency is 3.42 eV in the ab plane and 1.93 along c, with a root mean square of 3.01. On their own k-mesh, these sums have 0.19 states per eV and atom at the Fermi level.", "The resistivity times λ is 24.0 × 10⁻¹⁶ Ω m² in the ab plane and 73.0 along c, with a harmonic mean of 30.9."]}, "run_times": {"this_property": ["r²SCAN single point with band energies, 2 runs (8 atoms, 432 k-points): 17 s (bands at 72 k-points) and 23 s (bands at 120 k-points) on 4 vCPUs (AMD EPYC).", "r²SCAN single point with band energies, 5 runs (8 atoms, 432 k-points): from 10 s (bands at 300 k-points) to 21 s (bands at 840 k-points) on 16 vCPUs (AMD EPYC), summing to 72 s.", "BoltzTraP2, band interpolation and Boltzmann transport, 4 runs (8 atoms, 5 bands): from 3 s (120 irreducible k-points) to 8 s (840 irreducible k-points) on 4 vCPUs (Intel Xeon), summing to 20 s.", "Together these used 23 vCPU-minutes."]}}